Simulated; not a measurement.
{"formula": "Mg2PtZn3", "space_group": "R-3m", "property": "relaxed structure and formation energy", "method": {"name": "r²SCAN", "program": "dft", "known_error": "On alloys and other crystals with few anions or none in our tests, it missed measured formation enthalpies by 0.05 eV per atom and volumes by 1.5% on average. Its competing phases and elements may have used any of our builds. Put on one zero, their energies agreed within 0.13 meV per atom in nine of ten, but about one magnetic run in fifty ended in another state."}, "notes": ["A learned potential took the relaxation's first steps, and DFT finished it. No distortion of lower symmetry was looked for, except any that an order of spins or orbitals brings, so the crystal may be unstable against one.", "The values with spin–orbit coupling rest on a further run, with no atom moved. All the others leave it out.", "The hull is built from a list of measured and predicted phases of these elements, in the same method. Most of those were relaxed by a learned potential and then loosely by DFT, which in a few left the potential's cell as it was.", "In our tests the cohesive energies of 22 transition metals missed by 0.4 eV per atom on average, and a compound carries its elements' errors in proportion.", "The states at the Fermi level are averaged over about 0.1 eV.", "The formation energy is relative to hcp Mg, fcc Pt and hcp Zn.", "Our list of phases has no other structure of this formula, so none was compared."], "structure": {"cell": {"a": 5.077, "c": 12.81}, "sites": [["Mg", "6c", 0, 0, 0.3712], ["Pt", "3a", 0, 0, 0], ["Zn", "9d", 0.5, 0, 0.5]], "relaxed_in": "r²SCAN", "before_relaxation": {"source": "a calculated one from the Alexandria database", "space_group": "C2/m", "cell": {"a": 8.871, "b": 5.151, "c": 5.256, "beta": 124.88}, "sites": [["Mg", "4i", 0.3702, 0, 0.1115], ["Pt", "2a", 0, 0, 0], ["Zn", "2c", 0, 0, 0.5], ["Zn", "4f", 0.25, 0.25, 0.5]]}}, "values": {"formation_energy_eV_per_atom": -0.485, "energy_above_hull_meV_per_atom": 0, "cohesive_energy_eV_per_atom": 2.74, "band_gap_eV": 0.0, "states_at_fermi_level_per_eV_per_atom": 0.27, "unenhanced_sommerfeld_coefficient_mJ_per_K2_per_mol_of_atoms": 0.63, "density_g_per_cm3": 7.66, "volume_Å3_per_atom": 15.89, "magnetic_order": "none", "formation_energy_with_spin_orbit_eV_per_atom": -0.477, "band_gap_with_spin_orbit_eV": 0.0, "states_at_fermi_level_with_spin_orbit_per_eV_per_atom": 0.26, "dimensions_of_bonding": 3, "is_polar": false, "nearest_neighbours_Å": {"Zn–Zn": 2.54, "Pt–Zn": 2.59, "Mg–Pt": 2.97}, "neighbours": {"Mg": "3 Pt at 2.97 Å, 9 Zn (3 at 3.00 and 6 at 3.03 Å) and 4 Mg (3 at 3.09 and 1 at 3.30 Å)", "Pt": "6 Zn at 2.59 Å and 6 Mg at 2.97 Å [icosahedron]", "Zn": "4 Zn at 2.54 Å, 2 Pt at 2.59 Å and 6 Mg (2 at 3.00 and 4 at 3.03 Å) [icosahedron]"}, "lowest_mixture_of_other_formulas": [{"formula": "MgPtZn2", "space_group": "I4/mmm", "share_of_atoms": 0.444, "formation_energy_eV_per_atom": -0.544, "structure_is_from": "OQMD"}, {"formula": "MgZn2", "space_group": "P6_3/mmc", "share_of_atoms": 0.333, "formation_energy_eV_per_atom": -0.165, "structure_is_from": "the Materials Project"}, {"formula": "Mg2PtZn", "space_group": "Cmcm", "share_of_atoms": 0.222, "formation_energy_eV_per_atom": -0.615, "structure_is_by_analogy": true}], "energy_above_that_mixture_meV_per_atom": -52}, "notes_on_the_results": {"notes": ["The crystal's relaxation began in space group C2/m with 6 atoms in the primitive cell, and ended within 0.03 Å of the higher symmetry of space group R-3m.", "The relaxed crystal is itself among the listed phases, one from Alexandria.", "No lower state came from starting with parallel or opposed spins.", "Its electrons could fill whole bands, but these overlap the next by at least 1.49 eV."]}, "run_times": {"relaxation_and_ground_state": ["The learned potential PET-MAD, first guess at the structure, which DFT may not use (6 atoms): 15 s on 4 vCPUs (Intel Xeon).", "r²SCAN single point, 6 runs (6 atoms): from 10 s (7×7×7 k-mesh, light settings) to 18 s (7×7×7 k-mesh, spin-polarised, light settings) on 4 vCPUs (AMD EPYC), summing to 86 s.", "r²SCAN single point, 5 runs (12 atoms, 192 k-points, spin-polarised, light settings): 6 to 11 s each on 16 vCPUs (AMD EPYC), summing to 44 s.", "r²SCAN relaxation, 2 runs (6 atoms, 5 steps): 11 s (384 k-points) and 14 s (945 k-points) on 16 vCPUs (AMD EPYC).", "r²SCAN single point with band energies (6 atoms, 8×8×8 k-mesh, bands at 629 k-points): 9 s on 16 vCPUs (AMD EPYC).", "r²SCAN single point with density of states (6 atoms, 6×6×6 k-mesh, 12×12×12 k-mesh for the density of states): 9 s on 16 vCPUs (AMD EPYC).", "r²SCAN+SOC single point with density of states (6 atoms, 6×6×6 k-mesh, 12×12×12 k-mesh for the density of states): 22 s on 16 vCPUs (AMD EPYC).", "Together these used 36 vCPU-minutes."]}}